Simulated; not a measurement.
{"formula": "C12H11ClO4S", "space_group": "P-1", "property": "orbital make-up of the electronic states", "method": {"name": "r²SCAN+rVV10, with Löwdin's projections of the states", "program": "our DFT code", "known_error": "In our tests on 61 crystals, our DFT code and VASP agreed within 0.05 eV on a centre and 1 point on a share nine times in ten, but another choice of orbitals often changes a share by 10 to 60% of itself, and typically moves a centre by 0.1 eV, or by 0.3 for an early metal's d and 0.7 for a metal's p."}, "notes": ["Our DFT code projects the states on free atoms' orbitals, made orthogonal by Löwdin's method, and our own script averages over energy, so counts and shares are approximate.", "A shell's centre is the mean energy of the middle 80% of its filled states, over all its element's atoms, and its marks are the means around their 10% and 90% points. Its count includes its share of the bonds, so a formally empty shell has one too.", "What a shell has below the lowest energy that is counted, as in the 2s bands of N, O and F, is left out, so its count can be short.", "Energies are from the valence-band top, and states are counted down to −12 eV. A shell may have gaps between its marks, so its centre is a mean and needn't be a level. Weight in a distant band can pull a mark far out, and the centre too.", "The shares of the highest filled and the lowest empty state are means over any states that are degenerate with them. Those within 0.3 eV can differ, since a flatter band nearby can outweigh that state.", "The rest of the states lies in shells that aren't named, such as most elements' outer s, or in no orbital, as between the atoms.", "The remaining notes are on the crystal's structure and ground state.", "In a crystal of molecules, the gap in r²SCAN+rVV10 was typically 35 to 45% narrower than by G₀W₀ in our tests."], "caution": "The crystal's structure or ground state is in some doubt; see the notes after the results.", "values": {"filled_shells": {"C 2p": {"electrons_per_atom": 2.7, "centre_eV": -5.26, "lower_mark_eV": -9.2, "upper_mark_eV": -1.2}, "H 1s": {"electrons_per_atom": 0.7, "centre_eV": -5.71, "lower_mark_eV": -9.6, "upper_mark_eV": -3.2}, "O 2p": {"electrons_per_atom": 4.4, "centre_eV": -4.23, "lower_mark_eV": -8.1, "upper_mark_eV": -1.1}, "S 3p": {"electrons_per_atom": 2.8, "centre_eV": -4.95, "lower_mark_eV": -8.7, "upper_mark_eV": -0.7}, "Cl 3p": {"electrons_per_atom": 5.1, "centre_eV": -3.28, "lower_mark_eV": -6.6, "upper_mark_eV": -1.6}}, "shares_within_0.3_eV_of_the_valence_band_top_percent": {"C 2p": 41, "O 2p": 34, "S 3p": 13, "Cl 3p": 2, "H 1s": 2, "the rest": 7}, "shares_within_0.3_eV_of_the_conduction_band_bottom_percent": {"C 2p": 86, "O 2p": 5, "H 1s": 3, "S 3p": 1, "the rest": 6}, "shares_of_the_highest_filled_state_percent": {"O 2p": 39, "C 2p": 36, "S 3p": 15, "H 1s": 2, "Cl 3p": 1, "the rest": 8}, "shares_of_the_lowest_empty_state_percent": {"C 2p": 84, "O 2p": 5, "H 1s": 4, "S 3p": 1, "the rest": 6}}, "structure": {"cell": {"a": 7.778, "b": 8.409, "c": 10.131, "alpha": 79.4, "beta": 78.88, "gamma": 67.45}, "sites": [["C", "2i", -0.01, 0.279, 0.0567], ["C", "2i", 0.0034, 0.8768, 0.2634], ["C", "2i", 0.0143, 0.71, 0.4891], ["C", "2i", 0.0551, 0.2338, 0.6355], ["C", "2i", 0.1365, 0.9345, 0.2917], ["C", "2i", 0.1487, 0.7662, 0.5168], ["C", "2i", 0.2046, 0.8791, 0.4169], ["C", "2i", 0.2323, 0.0473, 0.2198], ["C", "2i", 0.3464, 0.0541, 0.3033], ["C", "2i", 0.4017, 0.3345, 0.2311], ["C", "2i", 0.4882, 0.5795, 0.1521], ["C", "2i", 0.4797, 0.1448, 0.286], ["H", "2i", 0.0328, 0.63, 0.8719], ["H", "2i", 0.0318, 0.6527, 0.0448], ["H", "2i", 0.0385, 0.3749, 0.4351], ["H", "2i", 0.0535, 0.0833, 0.8318], ["H", "2i", 0.1006, 0.7968, 0.9118], ["H", "2i", 0.2039, 0.725, 0.6129], ["H", "2i", 0.4267, 0.6571, 0.2361], ["H", "2i", 0.387, 0.6164, 0.081], ["H", "2i", 0.3968, 0.9171, 0.7856], ["H", "2i", 0.3821, 0.4033, 0.8976], ["H", "2i", 0.4711, 0.8671, 0.6175], ["O", "2i", 0.2517, 0.9896, 0.9737], ["O", "2i", 0.2409, 0.4186, 0.2123], ["O", "2i", 0.3307, 0.9538, 0.4242], ["O", "2i", 0.46, 0.602, 0.796], ["S", "2i", 0.2329, 0.1355, 0.0485], ["Cl", "2i", 0.226, 0.3049, 0.6655]], "relaxed_in": "r²SCAN+rVV10", "starting_structure": "a measured one from the Crystallography Open Database"}, "ground_state": {"method": "r²SCAN+rVV10", "program": "our DFT code", "energy_above_hull_meV_per_atom": 266, "magnetic_order": "none"}, "notes_on_the_results": {"notes": ["The remaining notes are on the crystal's structure and ground state.", "The crystal's relaxation moved far from the starting structure.", "Its volume ends 9% smaller than in the measured structure from which it began. The calculation leaves out thermal and zero-point expansion."]}, "run_times": {"this_property": ["Our DFT code, r²SCAN+rVV10 single point with density of states (58 atoms, 48 k-points, 384-point k-mesh for the density of states): 2.0 min on 16 vCPUs (AMD EPYC)."]}}